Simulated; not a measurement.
{"formula": "Mg3Ti4(PO4)6", "space_group": "P-1", "property": "refractive index and optical absorption", "method": {"name": "r²SCAN+U by independent particles, moved to HSE06's gap, without excitons, local fields, phonons or spin–orbit coupling", "program": "dft", "known_error": "We have no test on magnets, and in our tests on 54 other crystals with direct gaps over 1.2 eV, it missed the refractive index measured below the gap by 3% on average."}, "notes": ["In a magnet one shift for all transitions is crude, and those within an ion's own shell, which colour many such crystals, are missing.", "The onsets share the error of HSE06's gap. In our tests on seven magnetic oxides of Ti or V, HSE06's gap was 0.9 to 2.2 eV wider than the measured one.", "Coordinates of k are in the reciprocal axes of the conventional cell.", "The remaining notes are on the crystal's structure and ground state.", "r²SCAN+U can choose the wrong magnetic order, or give one to a crystal that really has none.", "A U can give moments to a compound with one d electron that really has none, as it does the metal SrVO₃, and VO₂, whose ions really pair."], "caution": "The crystal's structure or ground state is in some doubt; see the notes after the results.", "structure": {"cell": {"a": 6.426, "b": 7.995, "c": 9.346, "alpha": 104.78, "beta": 109.56, "gamma": 100.52}, "sites": [["Mg", "1a", 0, 0, 0], ["Mg", "2i", 0.2789, 0.8105, 0.2846], ["Ti", "2i", 0.0559, 0.723, 0.5258], ["Ti", "2i", 0.3984, 0.4609, 0.1261], ["P", "2i", 0.0807, 0.5854, 0.8328], ["P", "2i", 0.2325, 0.1453, 0.7746], ["P", "2i", 0.3887, 0.2211, 0.3692], ["O", "2i", 0.0199, 0.1873, 0.667], ["O", "2i", 0.0567, 0.5392, 0.6541], ["O", "2i", 0.0941, 0.7766, 0.9128], ["O", "2i", 0.1289, 0.5455, 0.1666], ["O", "2i", 0.2111, 0.9464, 0.7057], ["O", "2i", 0.2365, 0.1915, 0.9463], ["O", "2i", 0.2445, 0.2769, 0.4603], ["O", "2i", 0.2622, 0.0357, 0.2336], ["O", "2i", 0.3021, 0.5359, 0.9199], ["O", "2i", 0.3836, 0.7858, 0.507], ["O", "2i", 0.454, 0.359, 0.2909], ["O", "2i", 0.4562, 0.2572, 0.7735]], "relaxed_in": "r²SCAN+U (U = 1.4 eV on Ti)", "starting_structure": "a calculated one from the Materials Project"}, "values": {"refractive_index_at_long_wavelengths": 1.74, "electronic_permittivity": 3.01, "refractive_index_at_589_nm": 1.77, "refractive_index_at_589_nm_by_polarisation": {"at 41° from a": 1.73, "at 29° from b": 1.76, "at 21° from c": 1.81}, "birefringence_at_long_wavelengths": 0.057, "birefringence_at_589_nm": 0.076, "abbe_number": 23, "onset_of_direct_absorption_at_1_per_μm_eV": 2.84, "onset_above_band_gap_eV": 0.01, "onset_of_direct_absorption_at_10_per_μm_eV": 5.84, "direct_absorption_at_589_nm_per_μm": 0, "efficiency_of_an_ideal_solar_cell_0.5_μm_thick_by_direct_absorption_percent": 5.0}, "ground_state": {"method": "r²SCAN+U", "program": "dft", "energy_above_hull_meV_per_atom": 3, "magnetic_order": "ferromagnetic", "kind_of_order_is_decided_in_this_method": false}, "notes_on_the_results": {"notes": ["Every transition is moved up by 1.09 eV, which makes the least direct gap 2.84 eV, as in HSE06. That is also its band gap, to within 0.02 eV.", "The transition across r²SCAN+U's least direct gap, at the zone-boundary point k = (0.5, 0, 0), is weak: its Kane energy 2|p|²/m is 0.05 eV, as a mean over polarisations. That is summed over the 2 transitions within about 0.03 eV of the lowest. No transition at that point up to 3.0 eV higher has a mean Kane energy of 1 eV.", "Some polarisation reaches 1 per μm at 2.84 eV, and at 3.36 eV all of them do, a spread of 0.52 eV. The first polarisation lies at 19° from c and the last at 61° from b, 82° apart. In between, the strongest absorption falls back to 0.64 per μm, at 3.05 eV.", "Up to 10 eV, the mean ε₂, smoothed by 0.1 eV, has a peak of 1.5 at 6.7 eV.", "Sunlight (AM1.5G) offers 2.9 mA/cm² above the band gap of 2.83 eV, of which a film 500 nm thick on a mirror, with no reflection at its front, absorbs 2.2. With only the radiative loss of a perfect absorber with that gap, a film's efficiency would be 5.0%.", "The remaining notes are on the crystal's structure and ground state.", "The magnetic order is undecided, since the lowest states are too close to rank with confidence."]}, "run_times": {"this_property": ["HSE06 single point with band energies (37 atoms, 24 k-points, bands at 6 k-points, spin-polarised): 2.4 min on 16 vCPUs (AMD EPYC).", "r²SCAN+U single point with independent-particle optics (37 atoms, 96 k-points, 24-point k-mesh for the optics, 245 bands, k·p interpolation between the k-points, spin-polarised): 1.7 min on 16 vCPUs (AMD EPYC).", "r²SCAN+U single point with independent-particle optics (37 atoms, 96 k-points, 1 k-point for the optics, 70 empty bands, spin-polarised): 2.0 min on 16 vCPUs (AMD EPYC).", "Together these used 99 vCPU-minutes."]}}